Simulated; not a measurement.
{"formula": "Cs3TcF7", "space_group": "P4/mbm", "property": "Bader charges", "method": {"name": "r²SCAN, with Bader's analysis of the density", "program": "our DFT code", "known_error": "In our tests on over 100 crystals, our DFT code's and VASP's mean charges of an element differed by 0.01 e in the median, and by about 0.3 e at most, in perchlorates, where our DFT code's match a calculation with all the electrons."}, "notes": ["Sites are numbered by element in the order of the structure's list, and are given only where an element's atoms differ by 0.05 e or more.", "A Bader charge is not an oxidation state: in a salt it's usually smaller, and in an alloy it also counts how the atoms share the space.", "Our own script averages the atoms' charges, and gives any maximum of the density on a bond between two like atoms of a non-metal or metalloid to those atoms.", "The remaining notes are on the crystal's structure and ground state.", "r²SCAN can choose the wrong magnetic order, or give one to a crystal that really has none."], "caution": "The crystal's structure or ground state is in some doubt; see the notes after the results.", "values": {"mean_charges_e": {"Cs": 0.93, "Tc": 2.39, "F": -0.74}, "charges_of_unlike_sites_e": {"F1": -0.89, "F2": -0.71, "F3": -0.72}, "mean_basin_volumes_Å3": {"Cs": 35.1, "Tc": 10.3, "F": 16.0}}, "structure": {"cell": {"a": 8.466, "c": 6.357}, "sites": [["Cs", "2a", 0, 0, 0], ["Cs", "4h", 0.1901, 0.6901, 0.5], ["Tc", "2d", 0, 0.5, 0], ["F", "2b", 0, 0, 0.5], ["F", "4g", 0.1621, 0.6621, 0], ["F", "8k", 0.3873, 0.8873, 0.2196]], "relaxed_in": "r²SCAN", "starting_structure": "a calculated one from the Alexandria database"}, "ground_state": {"method": "r²SCAN", "program": "our DFT code", "energy_above_hull_meV_per_atom": 0, "magnetic_order": "ferromagnetic", "kind_of_order_is_decided_in_this_method": false}, "notes_on_the_results": {"notes": ["The remaining notes are on the crystal's structure and ground state.", "The magnetic order is undecided, since the lowest states are too close to rank with confidence.", "The gap depends on the order: in r²SCAN and on the same k-points, another state, with opposed spins and no net moment, has a gap that is 0.07 eV wider.", "Without a U, the gap in r²SCAN of a compound with moments on an open d shell can be several times too narrow."]}, "run_times": {"this_property": ["Our DFT code, r²SCAN single point with Bader charges (22 atoms, 150 k-points, spin-polarised): 27 s on 16 vCPUs (Intel Xeon)."]}}